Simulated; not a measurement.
{"formula": "YSc3O6", "space_group": "Ia-3", "property": "Seebeck coefficient against doping and temperature", "of": {"carriers": "electrons"}, "method": {"name": "Boltzmann equation at a constant relaxation time, on r²SCAN's bands with spin–orbit coupling", "program": "The DFT code and BoltzTraP2 26.3.1"}, "notes": ["BoltzTraP2 interpolated the bands from 43 k-points that symmetry leaves distinct, and misses further points near the edges by about 3 meV.", "Each mass is that of one parabolic band with as many electrons and the same conductivity or Seebeck coefficient.", "While one sign of carrier conducts, the coefficient depends on how the relaxation time changes with energy, and not on its length. The second set of values has scattering in proportion to the density of states, which in doped crystals missed measurements by more, nearly always falling short, and sometimes had the wrong sign.", "The highest power factor is sought among the dopings of 10¹⁷ to 10²¹ per cm³ that give the coefficient the carriers' own sign, and leave the Fermi level within 0.5 eV of the gap.", "Doping only moves the Fermi level in the static crystal's bands, which is crude at 10²¹ per cm³. Phonon drag and polarons are left out, and whether the crystal can be so doped or so heated isn't calculated.", "The remaining notes are on the crystal's structure and ground state.", "The gap in r²SCAN is typically 20 to 30% too narrow, by our tests."], "caution": "Some of these results are doubtful; see the notes after them.", "values": {"net_doping_per_cm3": [1e+18, 1e+19, 1e+20, 1e+21], "seebeck_coefficient_microvolt_per_K": {"300 K": [-503, -307, -131, -36], "600 K": [-593, -396, -206, -64], "900 K": [-645, -447, -253, -84]}, "seebeck_coefficient_with_scattering_by_density_of_states_microvolt_per_K": {"300 K": [-453, -260, -96, -22], "600 K": [-544, -348, -162, -35], "900 K": [-595, -397, -205, -45]}, "conductivity_over_relaxation_time_1e18_per_ohm_m_s": {"300 K": [0.026, 0.26, 2.5, 23], "600 K": [0.025, 0.25, 2.5, 22], "900 K": [0.024, 0.24, 2.4, 21]}, "fermi_level_above_the_conduction_band_bottom_eV": {"300 K": [-0.09, -0.02, 0.06, 0.31], "600 K": [-0.23, -0.11, 0.03, 0.31], "900 K": [-0.39, -0.21, -0.02, 0.29]}, "conductivity_mass_in_electron_masses": {"300 K": [1.1, 1.1, 1.1, 1.2], "600 K": [1.1, 1.1, 1.1, 1.3], "900 K": [1.2, 1.2, 1.2, 1.4]}, "seebeck_mass_in_electron_masses": {"300 K": [1.1, 1.1, 1.1, 1.2], "600 K": [1.1, 1.1, 1.1, 1.1], "900 K": [1.1, 1.1, 1.1, 0.99]}, "highest_power_factor_over_relaxation_time_1e10_W_per_m_K2_s": {"300 K": 4.3, "600 K": 12, "900 K": 19}, "doping_at_that_power_factor_per_cm3": {"300 K": 1e+20, "600 K": 3e+20, "900 K": 4e+20}, "seebeck_coefficient_at_that_power_factor_microvolt_per_K": {"300 K": -131, "600 K": -136, "900 K": -152}, "gap_of_these_bands_eV": 4.17}, "structure": {"cell": {"a": 10.032}, "sites": [["Y", "8a", 0, 0, 0], ["Sc", "24d", 0.2804, 0, 0.25], ["O", "48e", 0.1022, 0.1484, 0.6318]], "relaxed_in": "r²SCAN", "starting_structure": "an ordered model of a disordered alloy, made by putting other elements into a structure from the Materials Project or the Crystallography Open Database and relaxing it with the learned potential PET-OMat"}, "ground_state": {"method": "r²SCAN", "program": "dft", "energy_above_hull_meV_per_atom": 33, "magnetic_order": "none"}, "notes_on_the_results": {"notes": ["The bands have a gap of 4.17 eV, against a gap of 4.18 eV without spin–orbit coupling.", "Within 0.3 eV of their bottom, the conduction bands have minima at Γ (one valley)."], "on_the_method": {"known_error": "In our only tests with gaps over 1 eV in r²SCAN, on three oxides and TiCoSb, whose gaps reach 2.2 eV, it fell short of all 14 measured coefficients, typically by a third."}}, "run_times": {"this_property": ["r²SCAN+SOC single point with band energies, 2 runs (40 atoms, 3×3×3 k-mesh): 29 s (bands at 11 k-points) and 1.8 min (bands at 68 k-points) on 16 vCPUs (AMD EPYC).", "BoltzTraP2, band interpolation and Boltzmann transport (40 atoms, 33 bands, 43 irreducible k-points): 5 s on 4 vCPUs (AMD EPYC).", "BoltzTraP2, band interpolation and search for valleys (40 atoms, 33 bands, 43 irreducible k-points): 2 s on 4 vCPUs (AMD EPYC).", "Together these used 36 vCPU-minutes."]}}